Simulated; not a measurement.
{"formula": "PtZn8", "space_group": "I4/mmm", "property": "orbital make-up of the electronic states", "method": {"name": "r²SCAN, with Löwdin's projections of the states", "program": "our DFT code", "known_error": "In our tests on 61 crystals, our DFT code and VASP agreed within 0.05 eV on a centre and 1 point on a share nine times in ten, but another choice of orbitals often changes a share by 10 to 60% of itself, and typically moves a centre by 0.1 eV, or by 0.3 for an early metal's d and 0.7 for a metal's p."}, "notes": ["Our DFT code projects the states on free atoms' orbitals, made orthogonal by Löwdin's method, and our own script averages over energy, so counts and shares are approximate.", "A shell's centre is the mean energy of the middle 80% of its filled states, over all its element's atoms, and its marks are the means around their 10% and 90% points. Its count includes its share of the bonds, so a formally empty shell has one too.", "In our tests against measurement (in arXiv:1505.05245 and arXiv:2007.11150), r²SCAN put the d states of Zn and Cd 1.6 to 3.2 eV too high.", "Energies are from the Fermi level, and states are counted down to −12 eV, or −17 for Zn 3d. A shell may have gaps between its marks, so its centre is a mean and needn't be a level. Weight in a distant band can pull a mark far out, and the centre too.", "Densities of states are of both spins, and are converged to about 5%, except beside narrow peaks and in dips. Those at the Fermi level are averaged over about 0.1 eV, so beside a steep edge they take in its tail.", "These states are calculated without spin–orbit coupling, which would split Pt 5d."], "caution": "Some of these results are doubtful; see the notes after them.", "values": {"filled_shells": {"Pt 5d": {"electrons_per_atom": 9.4, "centre_eV": -3.85, "lower_mark_eV": -6.3, "upper_mark_eV": -2.1}, "Zn 3d": {"electrons_per_atom": 10.0, "centre_eV": -8.04, "lower_mark_eV": -8.7, "upper_mark_eV": -7.4}}, "states_at_the_fermi_level_per_eV_per_atom": 0.22, "mean_states_per_eV_per_atom_in_ranges_from_the_fermi_level": {"−1.5 to 0 eV": 0.26, "−0.3 to 0 eV": 0.23, "0 to 0.3 eV": 0.24, "0 to 1.5 eV": 0.28}, "shares_at_the_fermi_level_percent": {"Pt 5d": 6, "Zn 3d": 3, "the rest": 91}, "states_at_the_fermi_level_per_eV_per_atom_of_its_element": {"Pt 5d": 0.12, "Zn 3d": 0.007}}, "structure": {"cell": {"a": 8.165, "c": 3.776}, "sites": [["Pt", "2a", 0, 0, 0], ["Zn", "8h", 0.3331, 0.3331, 0], ["Zn", "8i", 0.3338, 0, 0]], "relaxed_in": "r²SCAN", "starting_structure": "a calculated one from the Alexandria database"}, "ground_state": {"method": "r²SCAN", "program": "our DFT code", "energy_above_hull_meV_per_atom": 62, "magnetic_order": "none"}, "notes_on_the_results": {"notes": ["Within 1.5 eV of the Fermi level the density of states, per eV and atom and averaged over about 0.1 eV, is highest (0.33) at +0.50 eV. Within 1.5 eV of the Fermi level it is lowest (0.22) at −0.25 eV.", "The rest of the states lies in shells that aren't named, such as most elements' outer s, or in no orbital, as between the atoms. At the Fermi level it is so large that the named shells are a poor description. Most metals' empty p shells aren't projected on, so their neighbours' counts and shares take in part of that weight."]}, "run_times": {"this_property": ["Our DFT code, r²SCAN single point with density of states (9 atoms, 10×10×10 k-mesh, 19×19×19 k-mesh for the density of states): 24 s on 16 vCPUs (AMD EPYC)."]}}